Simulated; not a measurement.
{"formula": "CoCrF6", "space_group": "P-1", "property": "effective masses", "method": {"name": "r²SCAN+U without spin–orbit coupling or phonons, as the bare bands' conductivity masses, averaged over each edge's carriers at 300 K", "program": "The DFT code and BoltzTraP2 26.3.1"}, "notes": ["A carrier's mass is the harmonic mean over directions.", "The distance to the next band is the least at one k-point, among the states within 0.1 eV of the edge.", "A density-of-states mass is that of one band with both spins which would hold as many carriers.", "The moments are held in their order, which a real crystal may have lost at 300 K. Another order, even of nearly the same energy, can halve or double a heavy mass.", "These masses can depend strongly on the U, and with the same U two codes differed by a quarter in one of our tests. Real carriers in such a crystal may hop as small polarons, which are left out.", "Coordinates of k are in the reciprocal axes of the conventional cell.", "The remaining notes are on the crystal's structure and ground state.", "In our tests on five chlorides and bromides, the gap in r²SCAN with a U was up to 1.5 eV too narrow. We have tested no fluoride, whose gap may be several eV too narrow.", "r²SCAN+U can choose the wrong magnetic order, or give one to a crystal that really has none.", "With a U, an order of the d orbitals can distort a crystal far more than it really does."], "caution": "Some of these results are doubtful; see the notes after them.", "values": {"electron_mass_mₑ": 11, "electron_masses_by_direction_mₑ": {"at 8° from [1−11]": 5.7, "at 14° from [11−1]": 18, "at 13° from [1−1−1]": 30}, "electron_density_of_states_mass_mₑ": 8.0, "effective_density_of_conduction_states_at_300_K_per_cm3": 5.6e+20, "conduction_bottom_at": "near k = (0.51, 0.4, 0.4)", "distance_to_the_next_conduction_band_of_its_spin_eV": 0.2, "distance_to_the_conduction_bottom_of_the_other_spin_eV": 3.76, "hole_mass_mₑ": 9.1, "hole_masses_by_direction_mₑ": {"at 14° from c": 4.9, "at 15° from [1−10]": 10, "at 8° from [11−1]": 31}, "hole_density_of_states_mass_mₑ": 8.9, "effective_density_of_valence_states_at_300_K_per_cm3": 6.7e+20, "valence_top_at": "zone-boundary point k = (0.5, 0, 0.5)", "distance_to_the_next_valence_band_of_its_spin_eV": 0.02, "distance_to_the_valence_top_of_the_other_spin_eV": 1.61}, "structure": {"cell": {"a": 4.873, "b": 4.903, "c": 5.255, "alpha": 62.89, "beta": 62.55, "gamma": 60.7}, "sites": [["Co", "1a", 0, 0, 0], ["Cr", "1h", 0.5, 0.5, 0.5], ["F", "2i", 0.1208, 0.3788, 0.7535], ["F", "2i", 0.2462, 0.8736, 0.257], ["F", "2i", 0.3872, 0.7489, 0.7462]], "relaxed_in": "r²SCAN+U (U = 2.3 eV on Co and 1 eV on Cr)", "starting_structure": "a calculated one, made by putting other elements into a structure from the Materials Project or the Crystallography Open Database and relaxing it with the learned potential PET-OMat"}, "ground_state": {"method": "r²SCAN+U", "program": "dft", "energy_above_hull_meV_per_atom": 0, "magnetic_order": "ferrimagnetic"}, "notes_on_the_results": {"notes": ["The gap of these bands, 0.99 eV, is well under HSE06's, 2.57, but HSE06 can overstate the gaps of such compounds, so either may be the nearer.", "The remaining notes are on the crystal's structure and ground state.", "The crystal's relaxation began in space group R-3 with 8 atoms in the primitive cell, and didn't keep that symmetry."], "on_the_method": {"known_error": "We have no test on magnets or on bands as narrow as its electrons' and holes', whose masses depend strongly on the functional and the U, and whose real carriers often hop as small polarons."}}, "run_times": {"this_property": ["r²SCAN+U single point with band energies, 6 runs (8 atoms, 448 k-points, spin-polarised): from 14 s (bands at 14 k-points) to 28 s (bands at 320 k-points) on 16 vCPUs (AMD EPYC), summing to 2.2 min.", "BoltzTraP2, band interpolation and Boltzmann transport (8 atoms, 5 bands, 572 irreducible k-points): 31 s on 4 vCPUs (AMD EPYC).", "Together these used 37 vCPU-minutes."]}}